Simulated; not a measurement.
{"material": "amorphous SiO₂/largely crystalline HfO₂ with an oxide layer of 75% Lu and 25% Ho", "family": "dipole layers between amorphous silica and largely crystalline hafnia", "design": {"dopant": "Ho", "codopant": "Lu", "share": 75}, "added_cations_1e14_per_cm2": {"Ho": 1.81, "Lu": 5.44}, "method": "Learned potentials made this structure. NEP89 quenched the two films, and PET-MAD relaxed them, and then, with every mass set to 25 u, melted the middle of the stack at 5000 K, held it at 3200 K for 4.5 ps, cooled it to 1400 K in 9 ps and then to 100 K, and relaxed it. r²SCAN in our DFT code at 500 eV (PAW, Γ point, dipole correction) then relaxed it for up to 12 steps, towards 0.12 eV/Å. Atoms tagged 0 stayed where the potentials put them, and those tagged 2 moved as one body. The undoped stacks' and crystalline oxides' values were calculated beforehand in our DFT code, with the same PAW files. A threshold shift is the vacuum step of a blank, which is the same stack with a layer of HfO₂, less this stack's. The learned potential is poor for open 4f shells, so it melted Y in place of Ho, and only the DFT relaxation tells the two apart. There Ho is trivalent, with its 4f electrons held in the core, so their levels are left out of the gap.", "check_against_measurements": "This method missed its check: for six elements, differences between mean shifts were 0.32 V off, where 0.25 was allowed and predicting no change gives 0.44. That supports a large change's direction, and not its size. The other quantities are unchecked. No measured shift was compared for Ho. No measured shift was compared for Lu.", "limits": "There is no silicon channel, gate metal or fixed charge, and the layer was put at the interface by hand. The potentials have no explicit long-range electrostatics. PET-MAD's energies favour large dipoles more than r²SCAN's do, so it probably exaggerates differences between layers. The slab's free faces can set its gap. The melt's height is fixed by an assumed volume for each oxide, which the added thickness mostly repeats.", "note": "This is one small glass. Its step scatters from glass to glass by 0.6 to 1.2 V, depending on the layer, so only the mean of many is a prediction. A state's shares are as our DFT code divides it among the atoms, and another division would give other shares.", "caution": "Some of these results are doubtful; see the notes after them.", "zero_of_the_shifts": "The blank only adds HfO₂ to HfO₂, which should shift nothing, yet its vacuum step lies 0.26 ± 0.05 V from that of the stack with no layer, for an unknown cause. So the zero of these shifts is unsure by about that much, and those from the blank were mostly more negative than the measured ones. This layer's mean shift is negative from the blank and positive from the stack with no layer, so the calculation doesn't show which way it moves a threshold.", "threshold_shift_of_all_cells_V": {"mean": -0.136, "standard_error": 0.077, "cells": 128, "mean_from_the_stack_with_no_layer": 0.129}, "r2SCAN": {"vacuum_step_hafnia_less_silica_eV": -2.439, "slab_gap_eV": 3.727, "highest_filled_state_shares": {"Si": 0.03, "O": 0.84, "Hf": 0.0, "Ho": 0.0, "Lu": 0.13}, "lowest_empty_state_shares": {"Si": 0.0, "O": 0.4, "Hf": 0.6, "Ho": 0.0, "Lu": 0.0}, "threshold_shift_V": 1.587, "largest_force_left_eV_per_angstrom": 0.115, "dopants": {"Ho": {"effective_coordination_number": 5.15, "oxygen_bond_angstrom": 2.25, "share_of_its_oxygens_on_Si": 0.73, "share_of_its_oxygens_on_Hf": 0.36}, "Lu": {"effective_coordination_number": 5.23, "oxygen_bond_angstrom": 2.206, "share_of_its_oxygens_on_Si": 0.69, "share_of_its_oxygens_on_Hf": 0.45}}, "Si_O_Si_bridges": 37, "oxygens_on_one_Si": 22, "O_O_bonds": 0}, "structure_from_the_learned_potentials": {"cell_angstrom": [10.5, 10.5, 29.0], "elements": "Si O Si O O O O O O Si O O O O Si Si O Si O Si O O O O Si O Si Si O O Si O O Si Si Si O O O Si O Si O O O Si Si Si Si O O O O O O O O O O O Si Si O O Si O O Si O O O O O O O Hf Hf O O Hf O O O Hf O O Hf O Hf O O Hf O Hf O O Hf Hf O O Hf O O Hf O O O O Hf Hf Hf O O O O O Hf O Hf O O O O O O O O Hf Hf O O O Hf Hf Hf O O O O O O Hf Hf O O O O Ho O Lu O Lu O O Lu O Lu Lu O O O Ho O Lu", "tags": "00010100001101010001111001111001111101100101001000011001000111011110001111212111112121212121211111221211212122221112212222211211122122121222122211111111111111111111", "positions_angstrom": [[9.522, 5.212, 6.384], [1.116, 10.161, 7.595], [8.882, 2.516, 6.378], [0.295, 6.924, 10.174], [2.77, 6.05, 5.552], [3.689, 4.243, 13.75], [8.828, 3.955, 5.601], [6.67, 3.954, 8.95], [2.35, 8.626, 5.67], [1.227, 9.735, 6.005], [7.932, 7.976, 12.271], [5.938, 4.487, 15.002], [7.623, 1.512, 6.111], [4.522, 8.34, 9.997], [9.323, 7.994, 6.324], [3.273, 4.565, 9.148], [2.025, 3.406, 5.29], [4.542, 7.228, 8.835], [2.175, 1.933, 7.34], [3.867, 1.192, 10.864], [8.22, 6.679, 10.046], [0.453, 1.58, 9.358], [0.109, 2.723, 11.747], [5.944, 7.46, 8.016], [6.15, 8.318, 6.636], [9.033, 5.53, 12.342], [8.012, 8.397, 13.823], [9.568, 7.608, 9.456], [2.946, 0.696, 9.552], [8.635, 5.38, 7.752], [1.447, 2.0, 5.883], [6.705, 9.713, 10.503], [5.409, 1.848, 10.681], [5.316, 9.076, 11.193], [4.585, 3.495, 14.886], [9.879, 2.227, 10.395], [1.71, 0.561, 5.162], [4.161, 3.234, 9.235], [5.191, 8.19, 12.548], [3.375, 7.465, 6.12], [9.518, 6.581, 5.542], [0.756, 5.294, 14.726], [7.717, 8.217, 6.216], [4.308, 5.792, 9.502], [3.365, 7.484, 7.746], [2.111, 4.739, 6.266], [7.894, 6.462, 11.655], [8.258, 4.146, 8.727], [6.875, 0.624, 7.277], [3.033, 4.495, 7.561], [9.944, 7.774, 7.83], [4.414, 10.361, 11.724], [8.623, 1.166, 10.461], [5.924, 9.937, 6.729], [8.842, 2.826, 7.976], [9.244, 9.117, 9.975], [4.935, 7.755, 5.665], [0.576, 4.932, 6.764], [10.242, 9.147, 5.636], [6.588, 5.679, 12.277], [8.109, 10.239, 9.794], [5.646, 2.696, 9.309], [5.98, 1.523, 8.269], [5.296, 9.772, 16.565], [1.605, 0.322, 15.487], [9.226, 3.819, 10.05], [9.476, 8.821, 14.254], [1.67, 0.915, 8.493], [10.326, 1.927, 6.006], [8.086, 10.448, 8.122], [2.031, 4.515, 10.108], [0.943, 9.586, 16.398], [4.68, 8.502, 19.125], [5.036, 6.901, 15.758], [1.459, 4.687, 23.833], [10.188, 2.443, 16.089], [8.464, 6.132, 22.303], [6.809, 9.379, 14.407], [8.307, 9.036, 16.917], [8.574, 5.156, 18.441], [1.685, 1.37, 16.772], [10.001, 9.458, 19.128], [6.707, 2.296, 21.827], [10.457, 7.588, 19.672], [1.452, 2.244, 23.77], [1.694, 3.408, 19.164], [3.207, 3.539, 23.41], [6.976, 4.058, 18.003], [6.709, 3.546, 23.414], [1.25, 1.074, 20.11], [4.962, 9.938, 23.83], [3.224, 7.155, 19.609], [10.206, 7.539, 21.812], [3.268, 2.276, 19.728], [6.738, 1.232, 18.122], [8.515, 1.231, 20.115], [6.495, 8.194, 16.188], [1.283, 10.428, 18.337], [6.712, 10.266, 22.016], [8.464, 9.944, 23.828], [6.674, 2.646, 19.578], [3.212, 5.01, 22.018], [3.384, 5.932, 18.099], [6.527, 7.512, 19.72], [10.208, 10.265, 22.006], [8.59, 3.799, 19.941], [3.206, 2.289, 21.822], [5.036, 6.251, 20.232], [4.962, 0.881, 22.308], [10.212, 8.793, 23.396], [1.459, 0.878, 22.295], [10.2, 2.293, 21.816], [4.933, 1.965, 14.597], [1.07, 3.775, 15.382], [6.948, 9.411, 19.341], [8.46, 2.251, 23.779], [4.962, 6.128, 22.306], [1.129, 5.032, 13.178], [3.213, 8.791, 23.4], [6.722, 7.544, 21.821], [3.215, 7.538, 21.817], [3.214, 10.262, 22.009], [4.956, 4.69, 23.838], [4.782, 3.438, 19.245], [5.114, 1.113, 20.215], [1.461, 7.496, 23.765], [8.452, 6.562, 20.082], [10.207, 2.556, 19.612], [5.154, 10.352, 18.483], [8.471, 7.5, 23.778], [6.711, 5.017, 22.024], [3.83, 3.794, 16.356], [8.46, 0.885, 22.301], [1.461, 6.124, 22.299], [8.377, 10.426, 18.368], [4.954, 2.246, 23.783], [10.008, 6.639, 17.986], [4.967, 7.497, 23.776], [8.461, 4.694, 23.834], [10.21, 5.011, 22.014], [3.268, 0.567, 18.56], [6.717, 8.794, 23.406], [10.207, 3.54, 23.406], [1.462, 9.938, 23.82], [1.425, 6.285, 20.211], [8.733, 3.037, 15.053], [6.893, 6.726, 17.859], [4.94, 6.22, 13.613], [0.603, 1.251, 14.562], [4.842, 10.471, 14.148], [1.566, 6.268, 15.728], [7.999, 4.817, 14.134], [9.934, 1.279, 17.91], [10.054, 3.858, 17.75], [5.253, 5.182, 17.218], [1.807, 8.546, 19.022], [1.704, 2.832, 13.191], [1.979, 4.603, 17.294], [2.991, 1.962, 11.924], [2.87, 10.318, 14.692], [9.728, 5.712, 15.046], [10.149, 7.81, 15.989], [7.545, 7.049, 14.739], [0.329, 5.103, 11.151]]}, "structure_after_r2SCAN": {"cell_angstrom": [10.5, 10.5, 29.0], "elements": "Si O Si O O O O O O Si O O O O Si Si O Si O Si O O O O Si O Si Si O O Si O O Si Si Si O O O Si O Si O O O Si Si Si Si O O O O O O O O O O O Si Si O O Si O O Si O O O O O O O Hf Hf O O Hf O O O Hf O O Hf O Hf O O Hf O Hf O O Hf Hf O O Hf O O Hf O O O O Hf Hf Hf O O O O O Hf O Hf O O O O O O O O Hf Hf O O O Hf Hf Hf O O O O O O Hf Hf O O O O Ho O Lu O Lu O O Lu O Lu Lu O O O Ho O Lu", "tags": "00010100001101010001111001111001111101100101001000011001000111011110001111212111112121212121211111221211212122221112212222211211122122121222122211111111111111111111", "positions_angstrom": [[9.522, 5.212, 6.384], [1.116, 10.161, 7.595], [8.882, 2.516, 6.378], [0.461, 7.1, 10.126], [2.77, 6.05, 5.552], [3.94, 4.426, 13.606], [8.828, 3.955, 5.601], [6.67, 3.954, 8.95], [2.35, 8.626, 5.67], [1.227, 9.735, 6.005], [8.139, 8.108, 12.086], [6.201, 4.686, 14.86], [7.623, 1.512, 6.111], [4.574, 8.297, 10.036], [9.323, 7.994, 6.324], [3.31, 4.538, 9.138], [2.025, 3.406, 5.29], [4.542, 7.228, 8.835], [2.175, 1.933, 7.34], [3.936, 1.193, 10.773], [8.377, 6.735, 9.974], [0.473, 1.604, 9.356], [0.174, 2.823, 11.709], [5.944, 7.46, 8.016], [6.15, 8.318, 6.636], [9.162, 5.655, 12.272], [8.424, 8.612, 13.574], [9.681, 7.723, 9.442], [2.978, 0.677, 9.508], [8.635, 5.38, 7.752], [1.447, 2.0, 5.883], [6.771, 9.755, 10.441], [5.485, 1.876, 10.674], [5.408, 9.122, 11.141], [4.842, 3.695, 14.747], [9.922, 2.28, 10.396], [1.71, 0.561, 5.162], [4.174, 3.195, 9.203], [5.409, 8.356, 12.565], [3.375, 7.465, 6.12], [9.518, 6.581, 5.542], [1.094, 5.589, 14.459], [7.717, 8.217, 6.216], [4.327, 5.776, 9.481], [3.365, 7.484, 7.746], [2.111, 4.739, 6.266], [8.018, 6.576, 11.569], [8.258, 4.146, 8.727], [6.875, 0.624, 7.277], [3.033, 4.495, 7.561], [9.944, 7.774, 7.83], [4.48, 10.383, 11.624], [8.655, 1.226, 10.467], [5.924, 9.937, 6.729], [8.842, 2.826, 7.976], [9.357, 9.227, 9.953], [4.935, 7.755, 5.665], [0.576, 4.932, 6.764], [10.242, 9.147, 5.636], [6.709, 5.86, 12.208], [8.177, 10.299, 9.774], [5.673, 2.7, 9.296], [5.98, 1.523, 8.269], [5.778, 10.103, 16.236], [2.027, 0.557, 15.2], [9.245, 3.857, 10.029], [9.936, 8.985, 13.86], [1.67, 0.915, 8.493], [10.326, 1.927, 6.006], [8.086, 10.448, 8.122], [2.103, 4.452, 10.148], [1.305, 9.892, 16.155], [5.3, 8.843, 18.708], [5.486, 7.16, 15.569], [2.068, 5.098, 23.485], [10.674, 2.733, 15.828], [9.073, 6.543, 21.955], [7.279, 9.63, 14.166], [8.804, 9.325, 16.64], [9.143, 5.516, 18.105], [2.234, 1.624, 16.451], [10.562, 9.816, 18.854], [7.316, 2.707, 21.479], [11.053, 7.951, 19.33], [2.061, 2.654, 23.422], [2.261, 3.794, 18.885], [3.817, 3.95, 23.061], [7.586, 4.364, 17.649], [7.318, 3.957, 23.065], [1.842, 1.454, 19.783], [5.571, 10.348, 23.481], [3.817, 7.549, 19.264], [10.815, 7.95, 21.464], [3.87, 2.678, 19.363], [7.332, 1.564, 17.768], [9.077, 1.617, 19.787], [6.943, 8.452, 15.932], [1.854, 10.786, 18.037], [7.321, 10.677, 21.668], [9.074, 10.355, 23.479], [7.3, 2.983, 19.23], [3.821, 5.421, 21.669], [3.871, 6.29, 17.802], [7.128, 7.886, 19.375], [10.817, 10.676, 21.658], [9.162, 4.19, 19.629], [3.816, 2.7, 21.473], [5.628, 6.642, 19.888], [5.571, 1.292, 21.959], [10.821, 9.204, 23.047], [2.069, 1.288, 21.946], [10.81, 2.704, 21.468], [5.195, 2.169, 14.479], [1.494, 4.099, 15.118], [7.518, 9.795, 19.059], [9.069, 2.662, 23.431], [5.571, 6.539, 21.958], [1.344, 5.324, 12.901], [3.822, 9.202, 23.051], [7.331, 7.955, 21.473], [3.824, 7.948, 21.469], [3.823, 10.673, 21.661], [5.565, 5.1, 23.489], [5.396, 3.843, 18.904], [5.715, 1.515, 19.867], [2.07, 7.907, 23.417], [9.057, 6.944, 19.742], [10.788, 2.936, 19.292], [5.728, 10.724, 18.128], [9.08, 7.911, 23.43], [7.32, 5.428, 21.676], [4.162, 4.057, 16.233], [9.069, 1.296, 21.953], [2.07, 6.534, 21.951], [8.95, 10.744, 18.037], [5.564, 2.657, 23.435], [10.647, 6.949, 17.67], [5.576, 7.908, 23.428], [9.07, 5.105, 23.486], [10.82, 5.422, 21.665], [3.855, 0.947, 18.253], [7.326, 9.205, 23.057], [10.816, 3.951, 23.057], [2.072, 10.348, 23.472], [2.03, 6.671, 19.884], [9.125, 3.263, 14.92], [7.461, 7.01, 17.561], [5.091, 6.411, 13.52], [1.015, 1.515, 14.318], [5.237, 10.655, 13.975], [1.971, 6.633, 15.325], [8.277, 5.037, 14.103], [10.495, 1.623, 17.634], [10.628, 4.19, 17.482], [5.726, 5.401, 17.032], [2.396, 8.927, 18.704], [1.931, 3.122, 12.927], [2.359, 5.051, 17.03], [3.118, 1.998, 11.836], [3.253, 10.424, 14.454], [10.088, 5.925, 14.953], [10.581, 8.121, 15.665], [8.028, 7.316, 14.594], [0.362, 5.236, 10.974]]}, "notes_on_the_results": {"known_limit": "Where our DFT code holds a lanthanide's 4f shell in the core, it uses pslibrary's PAW files with an added f projector. That projector was set by agreement with VASP, so a repeat in VASP isn't wholly independent. "}, "run_times": ["melt and quench of 2 cells with the learned potential PET-MAD, 64 runs (164 atoms): 2,231 to 6,120 s each on 4 vCPUs (AMD EPYC, Intel Xeon).", "r²SCAN relaxation in our DFT code, 128 runs (164 atoms): 119 to 1,340 s each on 16 vCPUs (AMD EPYC, Intel Xeon).", "HSE06 single point in our DFT code, 4 runs (164 atoms): 562 to 1,025 s each on 16 vCPUs (AMD EPYC, Intel Xeon)."]}